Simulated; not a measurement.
{"material": "amorphous As₁₂S₅₇Se₃₁", "family": "infrared chalcogenide glasses", "design": {"base": "S", "second": "Se", "second_percent": 31, "third": "As", "third_percent": 12, "fourth": null, "fourth_percent": 0}, "nominal_atomic_percent": {"As": 12.0, "S": 57.0, "Se": 31.0}, "method": "One cell of this glass, which learned potentials quenched from the melt and DFT then relaxed. One cell's values scatter about the glass's. The melts were cooled under a load, which was chosen to bring six trial glasses near their measured densities. So fast a quench leaves more disorder than a real glass has, and the composition may really crystallise or unmix. VASP then calculated the cells in r²SCAN+rVV10 at one k-point, without spin. A cell counts as relaxed if no force is over 0.15 eV/Å. A learned potential proposes how the ions follow a strain or a field, and directions in which it slides are pinned. That can leave one cell's modulus a fifth too high. The moduli are Voigt's averages, an upper bound. Neighbours are counted within 0.4 Å of the sum of their covalent radii but not across four-membered rings, and their means are over the atoms. The mean bond length averages each kind of bond's median. The formation energy is from the elements' crystals and molecules, whose runs had their own cutoff and k-meshes, with no correction. The electrons' responses are plain r²SCAN's. The spectrum is of independent electrons on a finer mesh, with the empty bands raised by HSE06's shift. Tauc's line is fitted where α is 100,000 to 400,000 per cm. The index is at 1550 nm, from that spectrum alone. The index leaves out the defects' absorption, below the Tauc gap or under 0.25 eV in r²SCAN. A nearly gapless cell's index can be a fifth from the others'.", "check_against_measurements": {"summary": "Against measurements on chalcogenide films and glasses, this method's mean error, and its root-mean-square error in a change, were: density 3% low and 4% (32 cases, and 1 with no value); Young's modulus 14% low and 20% (32 cases); index 7% high and 11% (18 cases); dielectric constant κ 4% high and 24% (8 cases, and 2 with no value); Tauc gap 22% low and 29% (27 cases). Over amorphous materials of all sorts, they were 1% high and 2% for 50 bond lengths, and 1% high and 13% for 53 coordination numbers. Between like materials the Tauc gap did no better than predicting no change. There were too few cases to judge dielectric constant κ. No formation energy or thermal conductivity was compared.", "properties": {"density": {"bar": "met", "least_change_taken_as_resolved": "10%"}, "Young's modulus": {"bar": "missed, with an error in a change of 20%, against a bar of 13% and 44% for predicting no change", "least_change_taken_as_resolved": "22%"}, "refractive index": {"bar": "missed, with an error in a change of 11%, against a bar of 3.5% and 22% for predicting no change", "least_change_taken_as_resolved": "13%"}, "mean bond length": {"bar": "missed, with an error in a change of 2.7% among films, against a bar of 2% and 22% for predicting no change", "least_change_taken_as_resolved": "4%"}, "mean coordination number": {"bar": "missed, with an error in a change of 13% (15% among films), against a bar of 10% and 69% for predicting no change", "least_change_taken_as_resolved": "17%"}}, "failed": {"Tauc gap, between like materials": "an error in a change of 29%, against a bar of 9% and 24% for predicting no change"}}, "atoms_in_the_cell": {"As": 12, "S": 57, "Se": 31}, "density_g_per_cm3": 3.009, "youngs_modulus_gpa": 8.969, "mean_coordination": 2.12, "mean_bond_length_angstrom": 2.221, "formation_energy_ev_per_atom": 0.062, "static_dielectric_constant": 7.29, "refractive_index": 2.361, "tauc_gap_ev": 1.793, "bulk_modulus_gpa": 8.846, "shear_modulus_gpa": 3.369, "electronic_dielectric_constant": 5.503, "hse06_gap_between_levels_at_gamma_ev": 1.641, "failures": [], "structure_from_the_learned_potential": {"cubic_cell_side_angstrom": 14.12, "positions_angstrom": {"As": [[10.565, 5.174, 7.339], [4.198, 4.459, 6.877], [3.56, 8.762, 12.289], [5.282, 10.872, 9.439], [2.611, 2.118, 8.359], [4.62, 1.217, 5.497], [13.049, 11.927, 5.255], [8.29, 7.578, 7.937], [6.483, 6.405, 5.649], [2.054, 9.205, 9.589], [6.762, 9.652, 0.205], [5.642, 9.623, 3.804]], "S": [[10.067, 10.419, 10.511], [1.644, 9.042, 13.554], [0.562, 5.628, 1.801], [11.158, 4.468, 0.607], [0.064, 0.84, 5.863], [12.767, 14.098, 4.616], [0.338, 8.736, 3.071], [12.832, 13.284, 8.5], [10.307, 7.146, 11.151], [0.462, 3.129, 11.019], [12.739, 1.097, 8.929], [11.164, 4.289, 2.666], [4.669, 5.354, 2.605], [14.11, 9.379, 8.562], [4.589, 11.444, 4.632], [13.432, 7.51, 9.02], [11.869, 1.086, 0.726], [8.34, 10.744, 11.439], [13.276, 2.144, 7.063], [4.133, 3.717, 9.004], [6.799, 8.477, 6.524], [5.747, 1.491, 11.373], [9.082, 1.432, 2.569], [3.96, 8.269, 4.655], [7.324, 5.522, 7.564], [0.456, 4.709, 3.599], [5.79, 3.114, 5.906], [11.937, 11.136, 3.45], [11.906, 13.437, 12.108], [5.42, 8.571, 9.494], [9.622, 1.685, 6.935], [2.345, 3.241, 6.364], [12.186, 7.762, 5.398], [0.618, 1.529, 12.292], [4.271, 2.693, 12.139], [9.792, 3.441, 5.968], [2.573, 7.085, 8.932], [8.234, 8.857, 1.873], [5.223, 3.998, 13.358], [1.052, 12.465, 10.698], [10.352, 0.081, 1.731], [1.252, 1.353, 2.042], [11.144, 8.965, 11.526], [0.732, 12.731, 8.706], [11.1, 12.045, 13.323], [11.229, 1.122, 12.91], [13.466, 7.332, 2.061], [6.598, 0.113, 5.191], [6.441, 11.587, 7.512], [0.33, 8.163, 12.235], [9.304, 1.896, 10.251], [8.316, 12.164, 7.98], [7.311, 8.089, 9.999], [9.044, 10.287, 5.181], [14.009, 8.494, 5.225], [11.729, 4.215, 9.024], [7.392, 6.987, 2.274]], "Se": [[12.413, 5.513, 5.846], [1.234, 11.934, 2.22], [2.45, 2.872, 1.119], [1.23, 11.614, 4.565], [7.918, 2.385, 0.948], [8.005, 1.805, 8.459], [5.885, 12.927, 3.587], [10.045, 3.953, 10.468], [10.737, 6.663, 0.435], [0.747, 6.272, 7.888], [12.964, 3.186, 3.221], [13.96, 6.112, 12.794], [1.631, 4.815, 11.817], [5.93, 14.022, 12.946], [7.896, 11.831, 0.852], [4.82, 10.128, 1.555], [9.686, 10.507, 7.281], [2.16, 0.094, 11.523], [5.912, 1.156, 0.801], [3.31, 10.666, 8.068], [4.497, 10.86, 12.606], [8.385, 6.178, 4.061], [4.95, 7.366, 13.821], [5.642, 5.847, 12.144], [3.85, 3.417, 3.07], [3.161, 7.013, 3.052], [2.663, 13.686, 1.883], [8.892, 12.546, 13.008], [9.044, 6.701, 12.954], [9.962, 11.925, 4.058], [4.076, 0.329, 7.677]]}}, "structure_relaxed_by_dft": {"cubic_cell_side_angstrom": 14.188, "positions_angstrom": {"As": [[10.791, 4.824, 7.429], [4.509, 4.61, 6.97], [3.592, 8.784, 12.211], [5.253, 10.715, 9.107], [3.028, 2.377, 8.707], [4.669, 1.293, 5.619], [12.937, 12.207, 5.371], [8.55, 7.573, 7.742], [6.681, 6.411, 5.405], [2.102, 9.283, 9.419], [6.529, 9.505, 0.153], [5.553, 9.641, 3.759]], "S": [[9.96, 10.608, 10.391], [1.604, 9.179, 13.335], [0.682, 5.689, 1.73], [11.184, 4.577, 0.38], [0.435, 0.758, 6.032], [13.119, 0.215, 4.74], [0.299, 8.689, 3.199], [13.799, 13.01, 8.885], [10.546, 7.412, 10.955], [0.51, 3.145, 11.301], [12.954, 0.637, 8.976], [11.141, 4.296, 2.413], [4.562, 5.305, 2.616], [0.097, 9.542, 8.322], [4.506, 11.463, 4.617], [13.421, 7.742, 8.696], [11.712, 1.043, 0.662], [8.277, 10.617, 11.469], [13.913, 1.906, 7.522], [4.696, 3.911, 9.11], [7.139, 8.486, 6.263], [5.443, 1.443, 11.431], [8.96, 1.474, 2.537], [3.979, 8.223, 4.752], [7.583, 5.52, 7.295], [0.348, 4.727, 3.481], [5.935, 3.165, 5.868], [11.917, 11.623, 3.445], [11.584, 13.668, 11.999], [5.531, 8.408, 9.168], [9.591, 1.475, 7.265], [2.556, 3.435, 6.741], [11.889, 7.271, 4.954], [0.28, 1.828, 12.846], [4.227, 2.815, 12.257], [10.196, 3.02, 6.103], [2.376, 7.054, 9.096], [8.122, 8.692, 1.752], [5.496, 4.056, 13.334], [1.144, 12.737, 11.83], [10.151, 0.091, 1.629], [1.143, 1.308, 2.246], [11.299, 9.273, 11.266], [1.469, 12.927, 9.816], [11.011, 12.215, 13.234], [11.021, 1.271, 12.958], [13.671, 7.436, 1.908], [6.552, 0.064, 5.195], [6.399, 11.578, 7.299], [0.322, 8.246, 12.042], [9.135, 2.234, 10.501], [8.194, 12.184, 7.987], [7.442, 8.116, 9.75], [9.058, 10.537, 5.074], [13.352, 8.564, 5.146], [11.913, 3.964, 9.202], [7.497, 6.723, 2.056]], "Se": [[12.54, 5.241, 5.826], [1.223, 11.891, 2.546], [2.421, 2.728, 1.253], [0.986, 11.46, 4.86], [7.789, 2.467, 0.966], [7.957, 2.118, 8.622], [5.761, 12.993, 3.582], [10.196, 4.163, 10.599], [10.938, 6.815, 0.204], [0.72, 6.402, 7.743], [13.006, 3.231, 2.876], [13.996, 6.247, 12.783], [1.639, 4.865, 12.08], [5.728, 14.086, 13.106], [7.748, 11.732, 0.783], [4.661, 10.125, 1.565], [9.639, 10.631, 7.206], [1.949, 0.353, 12.788], [5.756, 1.251, 0.801], [3.324, 10.439, 7.669], [4.629, 10.82, 12.569], [8.532, 6.008, 3.861], [4.766, 7.334, 13.912], [5.79, 5.961, 12.257], [3.815, 3.366, 3.178], [3.09, 6.98, 3.191], [2.588, 13.745, 2.502], [8.699, 12.407, 12.986], [9.29, 6.994, 12.775], [9.913, 12.294, 4.081], [4.305, 0.491, 7.865]]}}, "run_times": ["melt and quench on a learned NEP in LAMMPS, and an anneal on PET-MAD-S 1.6, 6 runs (100 atoms): 1,083 to 1,285 s each on 4 vCPUs (AMD EPYC).", "r²SCAN+rVV10 relaxation in VASP, 6 runs (100 atoms): 821 to 5,726 s each on 16 vCPUs (AMD EPYC, Intel Xeon).", "r²SCAN response to a field in VASP, 2 runs (100 atoms): 1,386 to 1,749 s each on 16 vCPUs (AMD EPYC, Intel Xeon).", "r²SCAN+rVV10 force constants in VASP, 2 runs (100 atoms): 691 to 879 s each on 16 vCPUs (AMD EPYC).", "r²SCAN+rVV10 elastic constants in VASP, 5 runs (100 atoms): 849 to 5,086 s each on 16 vCPUs (AMD EPYC, Intel Xeon).", "HSE06 levels in VASP, 4 runs (100 atoms): 150 to 1,577 s each on 16 vCPUs (AMD EPYC).", "r²SCAN optical spectrum in VASP, 4 runs (100 atoms): 1,021 to 2,397 s each on 16 vCPUs (AMD EPYC).", "r²SCAN response to a field in VASP, with no result, 2 runs: 222 to 992 s each on 16 vCPUs (AMD EPYC).", "r²SCAN+rVV10 elastic constants in VASP, with no result: 310 s on 16 vCPUs (AMD EPYC)."]}